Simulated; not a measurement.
{"formula": "CaAs2O6", "space_group": "P6_3/mcm", "property": "dielectric response", "method": {"name": "r²SCAN perturbation theory, at 0 K", "program": "dft", "known_error": "In our tests against measurements, in r²SCAN, electronic permittivities of main-group and closed-shell compounds were typically 4% too high (65 crystals), and static ones under 20 were 4% off (85, mostly measured at room temperature)."}, "notes": ["The indices and the reflectance, at normal incidence, hold well below the gap and above the vibrations, and the polarisability is by Clausius and Mossotti's relation. A single permittivity is a mean over directions, and the single index and the reflectance follow from the mean electronic permittivity. The principal indices are listed lowest first, and the birefringence is their spread.", "Tensors have x along a and y in the plane of a and b, and a Born tensor is that of the atom at its site's listed position, with a row for each direction of the field.", "The listed frequencies are harmonic, at Γ and transverse, with each degenerate set given once. Stability away from Γ wasn't calculated.", "The remaining notes are on the crystal's structure and ground state.", "The gap in r²SCAN is typically 20 to 30% too narrow, by our tests."], "structure": {"cell": {"a": 4.831, "c": 10.293}, "sites": [["Ca", "2a", 0, 0, 0.25], ["As", "4d", "1/3", "2/3", 0], ["O", "12k", 0.3762, 0, 0.1]], "relaxed_in": "r²SCAN", "starting_structure": "a guess, made by putting other elements into another crystal's structure, and relaxing or resizing it with learned potentials"}, "values": {"static_permittivity": 9.42, "electronic_permittivity": 3.33, "ionic_permittivity": 6.09, "refractive_index": 1.82, "principal_refractive_indices": [1.713, 1.878, 1.878], "birefringence": 0.165, "reflectance_below_the_gap": 0.085, "electronic_polarisability_Å3_per_formula_unit": 10.8, "static_permittivity_tensor": [[10.6, 0, 0], [0, 10.6, 0], [0, 0, 7.11]], "electronic_permittivity_tensor": [[3.53, 0, 0], [0, 3.53, 0], [0, 0, 2.93]], "born_charges_e": [{"site": "Ca", "mean": 2.61, "tensor": [[2.32, 0, 0], [0, 2.32, 0], [0, 0, 3.19]]}, {"site": "As", "mean": 4.19, "tensor": [[4.89, 0, 0], [0, 4.89, 0], [0, 0, 2.81]]}, {"site": "O", "mean": -1.83, "tensor": [[-1.62, 0, 0.31], [0, -2.41, 0], [0.41, 0, -1.47]]}], "infrared_active_frequencies_cm-1": [197, 220, 348, 367, 549, 607, 668], "permittivity_that_each_adds": [1.13, 0.94, 0.12, 2.23, 1.34, 0.0, 0.34], "other_optical_frequencies_cm-1": [65, 134, 178, 208, 212, 261, 275, 300, 338, 356, 377, 387, 412, 416, 511, 523, 532, 600, 643, 648, 700, 703, 746, 748, 752, 759, 785], "highest_polar_longitudinal_frequency_cm-1": 787}, "measured": ["Measured on CaAs2O6 (P-31m): refractive index 1.635 (at 589 nm, greatest principal value).", "Measured on CaAs2O6 (P-31m): refractive index 1.629 (at 589 nm, least principal value)."], "ground_state": {"method": "r²SCAN", "program": "dft", "energy_above_hull_meV_per_atom": 6, "magnetic_order": "none"}, "notes_on_the_results": {"notes": ["Of the 6.09 that the ions add to the mean permittivity, 2.23 comes from the vibration at 367 cm⁻¹ (kinetic energy 75% O and 24% As), 1.34 from that at 549 cm⁻¹ (86% O and 14% As) and 1.13 from that at 197 cm⁻¹ (85% Ca). The polar vibrations' mean frequency, weighted by what each adds and taken over inverse squares, is 293 cm⁻¹.", "The lowest optical vibration's kinetic energy is 60% As and 40% O, and the highest one's 68% O and 32% As.", "The structure's symmetry forbids piezoelectricity.", "The remaining notes are on the crystal's structure and ground state.", "The crystal lies 6 meV per atom above another structure of this formula, one from the Materials Project in space group P-31m."]}, "run_times": {"this_property": ["r²SCAN DFPT Γ-point phonons, permittivity and Born charges with their ground state (18 atoms, 75 k-points, further k-points of its own for the field's response): 72 s on 16 vCPUs (Intel Xeon)."]}}